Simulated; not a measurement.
{"formula": "Ni3GeS", "space_group": "Pmc2_1", "property": "electric field gradients and quadrupole couplings", "method": {"name": "r²SCAN", "program": "our DFT code", "known_error": "In our tests on 74 crystals, 83 quadrupole couplings of various elements lay typically 10% from the measured ones, and within 25% four times in five, though small ones can be far off."}, "notes": ["The gradients are for atoms at rest. Vzz is the tensor's principal value of largest size. A coupling is the size of eQVzz/h, for the isotope's tabulated quadrupole moment Q (Stone, IAEA, INDC(NDS)-0833, 2021). A site's number counts its element's sites in the structure's order."], "caution": "Some of these results are doubtful; see the notes after them.", "structure": {"cell": {"a": 3.631, "b": 6.488, "c": 5.724}, "sites": [["Ni", "2a", 0, 0.0827, 0], ["Ni", "2a", 0, 0.3161, 0.415], ["Ni", "2b", 0.5, 0.2013, 0.6889], ["Ge", "2b", 0.5, 0.1466, 0.268], ["S", "2a", 0, 0.3688, 0.7887]], "relaxed_in": "r²SCAN", "starting_structure": "a calculated one from the Alexandria database"}, "values": {"sites": {"Ni1": {"Vzz_1e21_V_per_m2": 1.88, "asymmetry": 0.5, "isotope": "61Ni", "quadrupole_coupling_size_MHz": 7.35, "highest_NQR_line_MHz": 3.82}, "Ni2": {"Vzz_1e21_V_per_m2": -4.1, "asymmetry": 0.55, "isotope": "61Ni", "quadrupole_coupling_size_MHz": 16.0, "highest_NQR_line_MHz": 8.42}, "Ni3": {"Vzz_1e21_V_per_m2": -2.16, "asymmetry": 0.51, "isotope": "61Ni", "quadrupole_coupling_size_MHz": 8.47, "highest_NQR_line_MHz": 4.42}, "Ge": {"Vzz_1e21_V_per_m2": 11.9, "asymmetry": 0.19, "isotope": "73Ge", "quadrupole_coupling_size_MHz": 56.5, "highest_NQR_line_MHz": 9.39}, "S": {"Vzz_1e21_V_per_m2": 1.21, "asymmetry": 0.81, "Vzz_axis": "at 48° to its shortest bond (to Ni)", "isotope": "33S", "quadrupole_coupling_size_MHz": 2.03, "highest_NQR_line_MHz": 1.12}}}, "ground_state": {"method": "r²SCAN", "program": "our DFT code", "energy_above_hull_meV_per_atom": 40, "magnetic_order": "none"}, "notes_on_the_results": {"notes": ["By Löwdin's projections, S's p orbital along the axis of Vzz holds 1.52 electrons, and the two across it 1.54 each on average. These counts move charge from anions to cations, so they compare only between sites with like neighbours, and to about 0.03 electron. In our tests an imbalance of under 0.2 electron followed the gradient poorly.", "The gradient at Ni1, Ni2 and Ni3 is less sure than the known error says. In our repeats of gradients over 0.3 × 10²¹ V/m² that passed our other checks, our DFT code's and VASP's sizes differed by over a quarter at 17 of 48 sites of Ni and 12 of 44 of Ir, against 4% of all others.", "At Ni1, Ni2, Ni3 and Ge, a coarser mesh of k-points may change the gradient by up to a quarter, or by 0.04 × 10²¹ V/m² where it is small.", "Where the asymmetry is near 1, Vzz's sign and axis say little."]}, "run_times": {"this_property": ["Our DFT code, r²SCAN single point with electric field gradients, 2 runs (10 atoms): 33 s (1,344 k-points) and 46 s (2,880 k-points) on 16 vCPUs (AMD EPYC).", "Our DFT code, r²SCAN single point (10 atoms, 660 k-points): 73 s on 4 vCPUs (AMD EPYC).", "Together these used 26 vCPU-minutes."]}}